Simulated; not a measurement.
{"formula": "Ba3Sr4", "space_group": "C2/m", "property": "electric field gradients and quadrupole couplings", "method": {"name": "r²SCAN", "program": "dft", "known_error": "In our tests on 74 crystals, none a known magnet or with a U, 83 quadrupole couplings lay typically 10% from the measured ones, but small ones can be far off, and in four salts with nearly degenerate d orbitals Fe's Mössbauer splittings were mostly 1.6 to 3 times too large."}, "notes": ["The gradients are for atoms at rest. Vzz is the tensor's principal value of largest size. A coupling is the size of eQVzz/h, for the isotope's tabulated quadrupole moment Q (Stone, IAEA, INDC(NDS)-0833, 2021). A site's number counts its element's sites in the structure's order."], "caution": "Some of these results are doubtful; see the notes after them.", "values": {"sites": {"Ba1": {"Vzz_1e21_V_per_m2": 4.15, "asymmetry": 0.71, "Vzz_axis": "along a", "isotope": "137Ba", "quadrupole_coupling_size_MHz": 23.7, "highest_NQR_line_MHz": 12.8}, "Ba2": {"Vzz_1e21_V_per_m2": -1.71, "asymmetry": 0.68, "isotope": "137Ba", "quadrupole_coupling_size_MHz": 9.79, "highest_NQR_line_MHz": 5.26}, "Sr1": {"Vzz_1e21_V_per_m2": 0.79, "asymmetry": 0.28, "isotope": "87Sr", "quadrupole_coupling_size_MHz": 5.8, "highest_NQR_line_MHz": 0.96}, "Sr2": {"Vzz_1e21_V_per_m2": 0.94, "asymmetry": 0.98, "isotope": "87Sr", "quadrupole_coupling_size_MHz": 6.94, "highest_NQR_line_MHz": 1.06}}}, "structure": {"cell": {"a": 21.06, "b": 4.196, "c": 10.939, "beta": 117.8}, "sites": [["Ba", "2a", 0, 0, 0], ["Ba", "4i", 0.2212, 0, 0.1531], ["Sr", "4i", 0.0736, 0, 0.7049], ["Sr", "4i", 0.363, 0, 0.581]], "relaxed_in": "r²SCAN", "starting_structure": "a calculated one from the Alexandria database"}, "ground_state": {"method": "r²SCAN", "program": "dft", "energy_above_hull_meV_per_atom": 47, "magnetic_order": "ferrimagnetic", "kind_of_order_is_decided_in_this_method": false}, "notes_on_the_results": {"notes": ["The run for the nuclei lost most of the crystal's weak moments, so its values aren't those of the magnetic state.", "At Sr1 and Sr2, a coarser mesh of k-points may change the gradient by up to a quarter, or by 0.04 × 10²¹ V/m² where it is small.", "Where the asymmetry is near 1, Vzz's sign and axis say little.", "The remaining notes are on the crystal's structure and ground state.", "Another structure of this formula, one from Alexandria in space group I4/mmm, lies 47 meV per atom below the crystal.", "The magnetic order is undecided, since a rougher run with opposed spins, which are slight within the atomic spheres, ended near or below parallel spins and wasn't followed up. DFT often gives a metal weak moments that the real one lacks, so this one's may not be real."]}, "run_times": {"this_property": ["r²SCAN single point with electric field gradients, 2 runs (7 atoms, spin-polarised): 4.6 min (450 k-points) and 9.7 min (1,080 k-points) on 16 vCPUs (Intel Xeon)."]}}